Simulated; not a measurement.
{"formula": "CsGeB3O7", "space_group": "Pna2_1", "property": "band gap", "method": {"name": "HSE06, without phonons or spin–orbit coupling, but for the values that name the coupling", "program": "dft", "known_error": "In our tests on 19 crystals other than halides to which it gave over 6 eV, HSE06 missed the measured gap, mostly an edge of absorption, by 0.65 eV on average, and was usually too narrow."}, "structure": {"cell": {"a": 9.58, "b": 9.855, "c": 7.018}, "sites": [["Cs", "4a", 0.0035, 0.1723, 0], ["Ge", "4a", 0.2275, 0.3891, 0.4876], ["B", "4a", 0.0411, 0.718, 0.9531], ["B", "4a", 0.1517, 0.5644, 0.1919], ["B", "4a", 0.1733, 0.509, 0.8612], ["O", "4a", 0.0744, 0.6741, 0.1477], ["O", "4a", 0.0932, 0.6159, 0.8129], ["O", "4a", 0.1043, 0.8507, 0.9147], ["O", "4a", 0.1095, 0.2625, 0.4307], ["O", "4a", 0.1856, 0.5459, 0.3802], ["O", "4a", 0.1997, 0.4767, 0.0523], ["O", "4a", 0.2356, 0.4222, 0.7346]], "relaxed_in": "r²SCAN", "starting_structure": "a measured one from the Crystallography Open Database"}, "values": {"band_gap_eV": 6.72, "gap_type": "direct", "valence_top_at": "Γ", "conduction_bottom_at": "Γ", "least_direct_gap_eV": 6.72, "band_gap_with_spin_orbit_eV": 6.72}, "measured": ["Measured: band gap 5.76 eV."], "ground_state": {"method": "r²SCAN", "program": "dft", "energy_above_hull_meV_per_atom": 0, "band_gap_eV": 5.52, "magnetic_order": "none"}, "notes_on_the_results": {"notes": ["Spin–orbit coupling doesn't change the gap in r²SCAN on this structure, and so is taken not to change HSE06's."]}, "run_times": {"this_property": ["HSE06 single point with band energies (48 atoms, 12 k-points, bands at 6 k-points): 4.5 min on 32 vCPUs (Intel Xeon).", "r²SCAN+SOC single point with band energies (48 atoms, 16 k-points, with a search for the band edges over many further k-points): 6.0 min on 16 vCPUs (Intel Xeon).", "Together these used 4.0 vCPU-hours.", "Of these, the runs added for a study of the band edges with spin–orbit coupling (methods run: r²SCAN+SOC) used 95 vCPU-minutes.", "A calculation may also rest on runs that weren't added for it."]}}